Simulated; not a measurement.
{"formula": "ScFePt2", "space_group": "P4/mmm", "property": "optical response and colour of a metal", "method": {"name": "r²SCAN", "program": "dft", "known_error": "In our tests on 21 metals, its reflectance near 633 nm missed the measured one by 4 percentage points in the median, but by 19 to 28 in copper, TiN and AuAl₂, and in an earlier test by 38 in VN."}, "notes": ["The spectrum is that of independent particles, without local fields or spin–orbit coupling. The free electrons' damping isn't calculated, but taken as 0.1 eV. The transitions between bands are smeared by 0.1 eV, and their lifetimes, which would smooth peaks and dips, are left out.", "A reflectance is a flat surface's at normal incidence, and the colour is that of its mirror reflection in daylight. They and ε are means over polarisations. The film is free-standing and has that mean ε, and the sunlight is AM1.5G. The sphere is far smaller than the wavelength, and a value for a range is a mean over photon energy. The dip is the lowest clear local minimum from 390 to 750 nm, and its place is only rough.", "These are the figures of the magnetic order that is given, and can change much with that order. The plasma energy and colour can be far off if the moments are false.", "The lowest plasmon is taken as the first energy at which ε₁ rises through zero with an ε₂ under 2, or under 5 if that zero is sharp. The strongest peak of energy loss can lie far higher. Over 8 eV ε₁ often grazes zero, so the plasmon can be many eV wide, and another zero could have counted. Its energy hasn't been tested against measurement.", "The remaining notes are on the crystal's structure and ground state.", "r²SCAN puts the magnetic metals Cr, Fe and Co too low in energy beside many of their compounds, so one that has been made can seem unstable, most of all where that element is among its competing phases.", "r²SCAN can give a metal moments that are too large, or that the real one lacks, and can choose the wrong order."], "values": {"unscreened_plasma_energy_of_free_electrons_eV": 4.32, "least_unscreened_plasma_energy_over_polarisations_eV": 3.1, "polarisation_of_plasmon_and_onset": "along c", "lowest_plasmon_eV": 12.33, "interband_onset_eV": null, "reflectance_percent": {"450 nm": 54, "550 nm": 54, "633 nm": 51, "650 nm": 51}, "permittivity_at_633_nm": {"ε1": 6.0, "ε2": 22}, "dip_in_reflectance": {"wavelength_nm": 630, "reflectance_percent": 51}, "interband_ε2": {"0.5 eV": 51, "0.75 eV": 39, "1 eV": 32, "1.25 eV": 23, "1.5 eV": 23, "2 eV": 22, "3 eV": 21, "5 eV": 9.6}, "colour_CIELAB": {"L*": 78, "a*": -2, "b*": 0, "C*": 2}, "sunlight_absorbed_by_an_opaque_piece_percent": 43, "daylight_through_a_10_nm_film_percent": 19, "width_of_hyperbolic_range_eV": 0.0, "absorption_of_a_small_sphere_in_water_um2_per_um3": {"400 to 700 nm": 11, "700 to 1350 nm": 5.6}, "mean_interband_ε2_from_800_to_2500_nm": 32}, "structure": {"cell": {"a": 4.051, "c": 3.746}, "sites": [["Sc", "1a", 0, 0, 0], ["Fe", "1c", 0.5, 0.5, 0], ["Pt", "2e", 0, 0.5, 0.5]], "relaxed_in": "r²SCAN", "starting_structure": "a calculated one from the Alexandria database"}, "ground_state": {"method": "r²SCAN", "program": "dft", "energy_above_hull_meV_per_atom": 69, "magnetic_order": "antiferromagnetic"}, "notes_on_the_results": {"notes": ["The free electrons' plasma energy is 4.32 eV (3.1 across c and 6.1 along c). The plasmon is given for light polarised along c, where the crystal conducts best. That polarisation's ε₁ first rises through zero at 1.58 eV, but with an ε₂ of 11 that is too damped to count as a plasmon. The lowest zero that is sharp, or has little loss, is the plasmon at 12.33 eV.", "For light polarised along c, the ε₂ of the transitions between bands is already over 1 at 0.3 eV, the lowest energy that is looked at, so no onset is given. A clear window, in which it stays under 1 just above the plasmon, is looked for only where the plasmon lies under 5 eV.", "At 633 nm, by axis, ε is 4.8 + 27i across c and 8.3 + 12i along c. Depending on the polarisation, it reflects 56% across c and 40% along c, a contrast of 16 points.", "The absorption of a small sphere of it in water has no strong, clear peak between 0.5 and 5 eV, but rises to 56 μm² per μm³ by 5 eV. The sphere's plasmon needs ε₁ near −3.5 and a small ε₂.", "From 0.35 eV to 1.58 eV, ε₁ is negative for one polarisation and positive for another, and that is the widest of several such stretches. But to count as hyperbolic it has to be larger in size than ε₂ in both, and no such range is 0.05 eV wide. Within that stretch it comes nearest at 1.39 eV, where ε is 11 + 25i across c and −4.7 + 11i along c."]}, "run_times": {"this_property": ["r²SCAN single point with independent-particle optics (8 atoms, 648 k-points, 324-point k-mesh for the optics, 143 bands, k·p interpolation between the k-points, spin-polarised): 2.5 min on 4 vCPUs (Intel Xeon)."]}}